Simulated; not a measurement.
{"formula": "K3EuV2O8", "space_group": "P2_1/m", "property": "magnetic ordering temperature, exchange couplings and magnons", "method": {"name": "r²SCAN+U (U = 5.4 eV on Eu) linear response, with a classical Monte Carlo", "program": "The DFT code and UppASD 6.0.2", "known_error": "Our tests had too few crystals with such spins to give its error."}, "notes": ["These values belong to the calculated collinear order, which may well not be the real one, and another order would have others.", "The spins are turned slightly, with all the electrons free to relax, and the energy is mapped on E = −Σ J e·e over pairs of unit vectors, so a positive J favours parallel spins.", "The response is on a k-mesh of 48 points, with 292 empty bands and a smearing of 0.05 eV.", "The Curie–Weiss temperature is much rougher than an ordering temperature, and can have the wrong sign where couplings compete.", "With the same couplings, quantum spins S would have mean-field and Curie–Weiss temperatures (S + 1)/S times as large as these classical ones.", "The model leaves out the spins' dipolar energy, which matters where they order at a few kelvin.", "With a U the couplings and magnons may still be too strong. Classical spins order too low, which can hide that in the temperature.", "The remaining notes are on the crystal's structure and ground state.", "r²SCAN puts Eu's filled 4f levels too high, which narrows the gap of a compound of divalent Eu or closes it, and its volume can be 5% too small. It also binds trivalent Eu too weakly, by about 0.6 eV for each Eu atom beyond its usual error, in our test against measurement.", "Beside the open 4f shell of trivalent Ce, Eu or Yb, the gap in r²SCAN usually opens at the 4f levels, and was 4 to 8 times too narrow in our tests on five oxides.", "r²SCAN can choose the wrong magnetic order, or give one to a crystal that really has none."], "caution": "Some of these results are doubtful; see the notes after them.", "values": {"curie_temperature_K": null}, "structure": {"cell": {"a": 7.498, "b": 5.94, "c": 9.831, "beta": 90.68}, "sites": [["K", "2e", 0.0027, 0.25, 0.192], ["K", "2e", 0.313, 0.25, 0.9198], ["K", "2e", 0.8638, 0.25, 0.5825], ["Eu", "2e", 0.5082, 0.25, 0.2874], ["V", "2e", 0.312, 0.25, 0.5753], ["V", "2e", 0.7405, 0.25, 0.9097], ["O", "2e", 0.2031, 0.25, 0.4222], ["O", "2e", 0.5296, 0.25, 0.5327], ["O", "2e", 0.6669, 0.25, 0.0747], ["O", "2e", 0.9635, 0.25, 0.9071], ["O", "4f", 0.2607, 0.0138, 0.6684], ["O", "4f", 0.3375, 0.5128, 0.1725]], "relaxed_in": "r²SCAN", "starting_structure": "a calculated one from the Materials Project"}, "ground_state": {"method": "r²SCAN", "program": "dft", "energy_above_hull_meV_per_atom": 0, "magnetic_order": "ferromagnetic", "kind_of_order_is_decided_in_this_method": false}, "notes_on_the_results": {"notes": ["None of the figures below is given as a value, since its Eu has the moment of the trivalent ion, whose real orbital moment cancels its spin, so that the real crystal may lack the model's spins on Eu.", "In this calculation it is an insulator. Its spins are Eu 6.00 μB, with what they induce around them.", "The chief couplings in meV, each with the first atom's number of such neighbours: Eu–Eu +0.03 (2 at 5.13 Å).", "All of one atom's couplings add up to: Eu +0.07 meV. The model fades them out between 7 and 14 Å, and each sum is of the faded ones, though the chief couplings are given whole.", "Cooled in UppASD, the model ends in another collinear order, 0.01 meV per spin below this order. That gain is 28.0% of the cooled state's energy. In that state the Eu–Eu pairs at 6.38 Å that are parallel in this order have a mean cosine of −1.00, and the Eu–Eu pairs at 9.80 Å that are parallel in this order have a mean cosine of −1.00.", "In a classical Monte Carlo (UppASD) the cooled state orders at 0.15 K, against 0.40 K in mean field. That state isn't the collinear order that was calculated. Couplings from small turns may not hold so far from the calculated order, so they suggest only that turning some spins would lower it. In one direction its order has next to no stiffness, since its layers or chains are hardly coupled or since couplings cancel, and a lone layer or chain of such spins never quite orders. So the Monte Carlo's figure is only an estimate: the temperature at which the order spreads across the finite sample that was simulated, or across one of its layers. Whether and where the real crystal orders would depend on its anisotropy and on quantum fluctuations, which are left out. The Curie–Weiss temperature is +0.29 K.", "In our tests this response put near neighbours' couplings up to about 4 meV too far in favour of the order that it started from. With couplings as weak as these, that can decide whether the order is stable, and raise its temperature and its magnons' energies and speeds.", "The remaining notes are on the crystal's structure and ground state.", "Learned potentials relaxed some other structures of this formula and put them higher, and DFT didn't calculate them, so one may still be lower.", "Its Eu has a moment of about 6 μB, which marks it as trivalent, or nearly so. The real trivalent ion has no moment in its ground state, since its orbital moment, which is left out here, cancels its spin. r²SCAN also puts its one empty majority-spin 4f level at or just above the Fermi level, which closes any real gap or makes it far too narrow.", "The magnetic order is undecided, since the lowest states are too close to rank with confidence.", "The gap depends on the order: in r²SCAN and on the same k-points, another state, with opposed spins and no net moment, has a gap that is 0.09 eV wider."]}, "run_times": {"this_property": ["r²SCAN+U single point (28 atoms, 36 k-points, spin-polarised, light settings): 17 s on 16 vCPUs (AMD EPYC).", "r²SCAN+U single point with exchange couplings (28 atoms, 48 k-points, spin-polarised): 11 min on 16 vCPUs (AMD EPYC).", "UppASD, classical Heisenberg Monte Carlo temperature scan with the model's ground state (2 spins and 52 couplings per cell, supercells of some thousands of spins): 27 s on 16 vCPUs (Intel Xeon).", "Together these used 3.2 vCPU-hours."]}}